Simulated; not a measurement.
{"formula": "Mg5Ga4Al", "space_group": "P4/mmm", "property": "plasma frequency and Fermi velocity", "method": {"name": "r²SCAN", "program": "The DFT code and BoltzTraP2 26.3.1", "known_error": "In our tests on 28 metals, its plasma frequencies missed the measured ones by 13% in the median and were mostly too high, most of all in the magnets Fe and FeSn, at 1.7 and 2.6 times the measured."}, "notes": ["BoltzTraP2 interpolated the bands from 13671 irreducible k-points. The sums over the Fermi surface are at 300 K, without spin–orbit coupling. The plasma frequency is Drude's, unscreened. All electrons are taken to have one mean free path λ, which isn't calculated. Correlations that make electrons heavier are left out."], "caution": "The crystal's structure or ground state is in some doubt; see the notes after the results.", "values": {"plasma_frequency_eV": 8.99, "rms_fermi_velocity_1e5_m_per_s": 13.0, "resistivity_times_mean_free_path_1e-16_ohm_m2": 8.34, "lowest_plasma_frequency_eV": 7.91, "highest_plasma_frequency_eV": 9.49, "resistivity_times_mean_free_path_along_best_axis_1e-16_ohm_m2": 7.67, "resistivity_times_mean_free_path_along_worst_axis_1e-16_ohm_m2": 10.1}, "structure": {"cell": {"a": 2.993, "c": 20.624}, "sites": [["Mg", "1a", 0, 0, 0], ["Mg", "2g", 0, 0, 0.1978], ["Mg", "2g", 0, 0, 0.3964], ["Ga", "2h", 0.5, 0.5, 0.0989], ["Ga", "2h", 0.5, 0.5, 0.297], ["Al", "1d", 0.5, 0.5, 0.5]], "relaxed_in": "r²SCAN", "starting_structure": "a calculated one from the Alexandria database"}, "ground_state": {"method": "r²SCAN", "program": "dft", "energy_above_hull_meV_per_atom": 51, "magnetic_order": "none"}, "notes_on_the_results": {"notes": ["The plasma frequency is 9.49 eV in the ab plane and 7.91 along c, with a root mean square of 8.99. On their own k-mesh, these sums have 0.34 states per eV and atom at the Fermi level.", "The resistivity times λ is 7.67 × 10⁻¹⁶ Ω m² in the ab plane and 10.1 along c, with a harmonic mean of 8.34.", "The remaining notes are on the crystal's structure and ground state.", "The crystal's relaxation moved far from the starting structure."]}, "run_times": {"this_property": ["r²SCAN single point with band energies (10 atoms, 242 k-points, bands at 63 k-points): 19 s on 4 vCPUs (AMD EPYC).", "r²SCAN single point with band energies, 19 runs (10 atoms, 242 k-points): from 9 s (bands at 135 k-points) to 51 s (bands at 2,279 k-points) on 16 vCPUs (AMD EPYC), summing to 8.4 min.", "BoltzTraP2, band interpolation and Boltzmann transport, 5 runs (10 atoms): from 15 s (9 bands, 765 irreducible k-points) to 38 s (9 bands, 1,856 irreducible k-points) on 4 vCPUs (Intel Xeon), summing to 1.8 min.", "BoltzTraP2, band interpolation and Boltzmann transport, 2 runs (10 atoms, 9 bands): 3.8 min (4,950 irreducible k-points) and 17 min (13,671 irreducible k-points) on 32 vCPUs (AMD EPYC).", "Together these used 13 vCPU-hours."]}}